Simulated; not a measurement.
{"formula": "LaRhSn", "space_group": "Pnma", "property": "electric field gradients and quadrupole couplings", "method": {"name": "r²SCAN", "program": "dft", "known_error": "In our tests on 74 crystals, 83 quadrupole couplings of various elements lay typically 10% from the measured ones, and within 25% four times in five, though small ones can be far off."}, "notes": ["The gradients are for atoms at rest. Vzz is the tensor's principal value of largest size. A coupling is the size of eQVzz/h, for the isotope's tabulated quadrupole moment Q (Stone, IAEA, INDC(NDS)-0833, 2021).", "Spin–orbit coupling is left out, which can move the gradients at and beside Sn. In our tests it moved some heavy elements' by next to nothing, and Bi's in Bi₂Se₃ by over half."], "caution": "Some of these results are doubtful; see the notes after them.", "values": {"sites": {"La": {"Vzz_1e21_V_per_m2": 10.5, "asymmetry": 0.09, "Vzz_axis": "at 18° to its shortest bond (to Rh)", "isotope": "139La", "quadrupole_coupling_size_MHz": 52.3, "highest_NQR_line_MHz": 11.2}, "Rh": {"Vzz_1e21_V_per_m2": 16.0, "asymmetry": 0.07}, "Sn": {"Vzz_1e21_V_per_m2": -10.1, "asymmetry": 0.33}}}, "structure": {"cell": {"a": 7.364, "b": 4.796, "c": 7.898}, "sites": [["La", "4c", 0.0432, 0.25, 0.1764], ["Rh", "4c", 0.2722, 0.25, 0.9055], ["Sn", "4c", 0.1484, 0.25, 0.5767]], "relaxed_in": "r²SCAN", "starting_structure": "a calculated one from the Alexandria database"}, "ground_state": {"method": "r²SCAN", "program": "dft", "energy_above_hull_meV_per_atom": 0, "magnetic_order": "none"}, "notes_on_the_results": {"notes": ["Among the atoms of La, Vzz lies along 2 different directions.", "At Rh and Sn, a coarser mesh of k-points may change the gradient by up to a quarter, or by 0.04 × 10²¹ V/m² where it is small."]}, "run_times": {"this_property": ["r²SCAN single point with electric field gradients, 2 runs (12 atoms): 12 s (320 k-points) and 17 s (700 k-points) on 16 vCPUs (AMD EPYC)."]}}